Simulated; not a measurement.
{"formula": "K2AcReO6", "space_group": "Fm-3m", "property": "band gap", "method": {"name": "HSE06, without phonons or spin–orbit coupling, but for the values that name the coupling", "program": "dft", "known_error": "In our tests on 25 oxides of early transition metals to which it gave 2 to 4 eV, HSE06 missed the measured gap, mostly an edge of absorption, by 0.4 eV on average, and was usually too wide."}, "notes": ["The change that spin–orbit coupling makes to the gap is from HSE06 made self-consistent with it."], "values": {"band_gap_eV": 3.01, "gap_type": "indirect, but nearly direct", "valence_top_at": "Γ", "conduction_bottom_at": "X", "least_direct_gap_eV": 3.04, "least_direct_gap_at": "X", "band_gap_with_spin_orbit_eV": 2.99, "least_direct_gap_with_spin_orbit_eV": 3.01}, "structure": {"cell": {"a": 8.672}, "sites": [["K", "8c", 0.25, 0.25, 0.25], ["Ac", "4a", 0, 0, 0], ["Re", "4b", 0.5, 0.5, 0.5], ["O", "24e", 0.2837, 0, 0]], "relaxed_in": "r²SCAN", "starting_structure": "a calculated one from the Alexandria database"}, "ground_state": {"method": "r²SCAN", "program": "dft", "energy_above_hull_meV_per_atom": 61, "band_gap_eV": 2.09, "band_gap_with_spin_orbit_eV": 2.06, "magnetic_order": "none"}, "run_times": {"this_property": ["HSE06 single point (10 atoms, 4×4×4 k-mesh): 19 s on 16 vCPUs (Intel Xeon).", "HSE06 single point with band energies (10 atoms, 3×3×3 k-mesh, bands at 1 k-point): 8 s on 16 vCPUs (Intel Xeon).", "HSE06+SOC single point with band energies (10 atoms, 3×3×3 k-mesh, bands at 1 k-point): 84 s on 32 vCPUs (Intel Xeon).", "Together these used 52 vCPU-minutes."]}}